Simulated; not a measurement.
{"formula": "Ba3Pt2Au4", "space_group": "C2/m", "property": "Mössbauer parameters", "of": {"nucleus": "197Au"}, "method": {"name": "r²SCAN", "program": "dft", "known_error": "Those of linear gold(I) were 11 to 38% too small, and those of square-planar gold(III) up to 1.9 mm/s off, most of all where the measured one is near zero."}, "notes": ["Spin–orbit coupling is left out, which can move the gradients at and beside Pt and Au. In our tests it moved some heavy elements' by next to nothing, and Bi's in Bi₂Se₃ by over half.", "The line was fitted to shifts from −1.47 to +2.45 mm/s, so one outside that range may be further off."], "values": {"sites": {"Au1": {"isomer_shift_mm_per_s": null, "quadrupole_splitting_mm_per_s": 3.47, "Vzz_1e21_V_per_m2": 32.1, "asymmetry": 0.34, "Vzz_axis": "at 89° to its shortest bond (to Pt)"}, "Au2": {"isomer_shift_mm_per_s": null, "quadrupole_splitting_mm_per_s": 3.22, "Vzz_1e21_V_per_m2": 29.8, "asymmetry": 0.36, "Vzz_axis": "at 88° to its shortest bond (to Pt)"}}}, "structure": {"cell": {"a": 11.842, "b": 4.726, "c": 9.188, "beta": 105.64}, "sites": [["Ba", "2a", 0, 0, 0], ["Ba", "4i", 0.3298, 0, 0.34], ["Pt", "4i", 0.3936, 0, 0.7205], ["Au", "4i", 0.0522, 0, 0.3822], ["Au", "4i", 0.279, 0, 0.938]], "relaxed_in": "r²SCAN", "starting_structure": "a calculated one from the Alexandria database"}, "ground_state": {"method": "r²SCAN", "program": "dft", "energy_above_hull_meV_per_atom": 54, "magnetic_order": "none"}, "notes_on_the_results": {"notes": ["The parameters are for atoms at rest. Velocities are for the γ ray of 77.3 keV. The splitting has the sign of eQVzz, for the ground level's tabulated quadrupole moment Q of +547 mb (Stone, IAEA, INDC(NDS)-0833, 2021). A site's number counts its element's sites in the structure's order.", "At Au1 the isomer shift comes out as +5.19 mm/s.", "At Au2 the isomer shift comes out as +5.20 mm/s.", "By Löwdin's projections in the DFT code, Au1's d orbitals hold 9.71 electrons, and dxy + dx²−y² − (dxz + dyz)/2 − dz² is −0.02, with z along the axis of Vzz; Au2's d orbitals hold 9.74 electrons, and dxy + dx²−y² − (dxz + dyz)/2 − dz² is −0.01, with z along the axis of Vzz. These counts move charge from anions to cations, so they compare only between sites with like neighbours, and to about 0.03 electron. A positive imbalance makes Vzz more positive, but uneven p orbitals, which aren't counted, often outweigh it.", "The isomer shift is against a source in Pt, from the density at the nucleus by a straight line that is fitted to the measured shifts of 12 sites. It misses those by nearly a fifth of their range, so the shift isn't given as a value."]}, "run_times": {"this_property": ["r²SCAN single point with electric field gradients (9 atoms, 1,728 k-points): 73 s on 16 vCPUs (Intel Xeon).", "r²SCAN single point with electric field gradients on a coarser k-mesh as a check (9 atoms, 768 k-points): 88 s on 4 vCPUs (Intel Xeon).", "r²SCAN single point (9 atoms, 450 k-points): 24 s on 16 vCPUs (AMD EPYC).", "Together these used 32 vCPU-minutes."]}}